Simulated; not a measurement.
{"formula": "C6H6KLiO7", "space_group": "P-1", "property": "band gap", "method": {"name": "HSE06, without phonons or spin–orbit coupling, but for the values that name the coupling", "program": "dft"}, "notes": ["HSE06's band edges were sought on its k-mesh, at points where the ground state's bands lie at or near their edges, and where its own levels pointed to a narrower gap. So a place that symmetry doesn't fix is usually taken from those bands, and is only rough.", "Coordinates of k are in the reciprocal axes of the conventional cell."], "values": {"band_gap_eV": 6.29, "gap_type": "indirect", "valence_top_at": "near k = (−0.5, 0.25, 0.06)", "conduction_bottom_at": "zone-boundary point k = (−0.5, 0.5, 0.5)", "least_direct_gap_eV": 6.32, "least_direct_gap_at": "near k = (−0.52, 0.47, 0.14)", "band_gap_with_spin_orbit_eV": 6.29}, "structure": {"cell": {"a": 6.185, "b": 6.2, "c": 10.762, "alpha": 93.02, "beta": 103.65, "gamma": 98.66}, "sites": [["K", "2i", 0.2119, 0.295, 0.512], ["Li", "2i", 0.2675, 0.7979, 0.3712], ["H", "2i", 0.1387, 0.4776, 0.8074], ["H", "2i", 0.1667, 0.6949, 0.1306], ["H", "2i", 0.1806, 0.8361, 0.9277], ["H", "2i", 0.3324, 0.1531, 0.1303], ["H", "2i", 0.3902, 0.0366, 0.9007], ["H", "2i", 0.5135, 0.6645, 0.9487], ["C", "2i", 0.0686, 0.0526, 0.7903], ["C", "2i", 0.242, 0.9171, 0.8516], ["C", "2i", 0.3173, 0.7473, 0.7693], ["C", "2i", 0.3606, 0.4821, 0.1952], ["C", "2i", 0.359, 0.8417, 0.6462], ["C", "2i", 0.4613, 0.3006, 0.1457], ["O", "2i", 0.0174, 0.9672, 0.3282], ["O", "2i", 0.0259, 0.1897, 0.8695], ["O", "2i", 0.155, 0.5523, 0.7321], ["O", "2i", 0.264, 0.7349, 0.5399], ["O", "2i", 0.27, 0.5951, 0.1031], ["O", "2i", 0.355, 0.5166, 0.3079], ["O", "2i", 0.488, 0.0225, 0.6625]], "relaxed_in": "r²SCAN+rVV10", "starting_structure": "one from the Crystallography Open Database, whose cell is measured, but whose atoms' places may be assumed or poorly refined"}, "ground_state": {"method": "r²SCAN+rVV10", "program": "dft", "energy_above_hull_meV_per_atom": 120, "band_gap_eV": 4.97, "magnetic_order": "none"}, "notes_on_the_results": {"notes": ["Spin–orbit coupling doesn't change the gap in r²SCAN on this structure, and so is taken not to change HSE06's."], "on_the_method": {"known_error": "In our tests on 19 crystals other than halides to which it gave over 6 eV, HSE06 missed the measured gap, mostly an edge of absorption, by 0.65 eV on average, and was usually too narrow."}}, "run_times": {"this_property": ["HSE06 single point with band energies (42 atoms, 18 k-points, bands at 10 k-points): 35 s on 16 vCPUs (AMD EPYC).", "r²SCAN single point, 2 runs (42 atoms): 5 s (24 k-points) and 17 s (108 k-points) on 16 vCPUs (AMD EPYC).", "r²SCAN single point with band energies, 3 runs (42 atoms, 24 k-points): from 11 s (bands at 15 k-points) to 18 s (bands at 109 k-points) on 16 vCPUs (AMD EPYC), summing to 43 s.", "r²SCAN+SOC single point with band energies (42 atoms, 24 k-points, with a search for the band edges over many further k-points): 27 s on 16 vCPUs (AMD EPYC).", "Together these used 34 vCPU-minutes.", "Of these, the runs added for a study of the band edges with spin–orbit coupling (methods run: r²SCAN, r²SCAN+SOC) used 25 vCPU-minutes.", "A calculation may also rest on runs that weren't added for it."]}}